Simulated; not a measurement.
{"formula": "CdP2", "space_group": "P4_32_12", "property": "the electronic and static permittivities, Born charges and optical vibrations at Γ", "method": {"name": "the dielectric response, starting from the crystal as relaxed in PBE+D3", "program": "our DFT code", "run_in": "PBE+D3", "as_run": ["Our DFT code calculated the response to a field and the vibrations at Γ by perturbation theory in PBE+D3, for the relaxed crystal."], "by_quantity": ["birefringence: PBE+D3, of the electrons alone, at long wavelengths; in size", "refractive index: PBE+D3, of the electrons alone, at long wavelengths"], "in_general": "Perturbation theory gives the electronic permittivity and, except in most magnets, the Born charges. Where it can't take the ground state's functional, another stands in. Harmonic vibrations give the ions' part. Against measurements, r²SCAN's electronic permittivity was typically 5% off (HSE06's 2%), at worst 31% high or 66% low, and the top frequency 3%. Across 120 crystals, r²SCAN's static permittivity was typically 4% off below 20, and 21% above. Our DFT code gives the electrons' response and force constants. A repeat uses VASP. Our own scripts take slopes where runs give only forces or Berry phases, impose symmetry and sum rules, find the modes, and apply Gonze and Lee's formulas."}, "notes": ["Our DFT code calculated the response to a field and the vibrations at Γ by perturbation theory in PBE+D3, for the relaxed crystal."], "structure": {"cell": {"a": 5.274, "c": 19.767}, "sites": [["Cd", "8b", 0.1239, 0.3485, 0.2025], ["P", "8b", 0.0228, 0.0197, 0.6259], ["P", "8b", 0.1923, 0.7165, 0.4349]], "relaxed_in": "PBE+D3", "starting_structure": "a calculated one from the Materials Project"}, "values": {"electronic_permittivity": 9.9, "static_permittivity": 11.5, "refractive_index": 3.147, "birefringence": 0.092, "lowest_optical_vibration_at_Γ_in_cm⁻¹": 38, "highest_vibration_at_Γ_without_the_longitudinal_shift_in_cm⁻¹": 466, "highest_vibration_at_Γ_with_the_longitudinal_shift_in_cm⁻¹": 467}, "notes_on_the_results": {"notes": ["Electronic permittivity ε∞, with the ions held: 10.09 in the plane of a and b and 9.52 along c, with a mean of 9.90. Well below the gap and above the vibrations, the mean gives a refractive index of 3.147, and the birefringence is 0.092, with the lower index for a field along c.", "Born charges in e, as means over directions: Cd +1.75 (principal values +1.35, +1.75 and +2.14), P1 −0.96 (principal values −1.32, −1.27 and −0.31), P2 −0.79 (principal values −1.27, −1.06 and −0.03).", "Static permittivity, with the ions free and the cell held: 11.7 in the plane of a and b and 11.3 along c, with a mean of 11.5. Of the 1.63 that the ions add to the mean, 0.52 comes from the vibration at 182 cm⁻¹ (kinetic energy 63% P and 37% Cd), 0.40 from that at 209 cm⁻¹ (63% P and 37% Cd) and 0.16 from that at 112 cm⁻¹ (81% P and 19% Cd). The polar vibrations' mean frequency, weighted by what each adds and taken over inverse squares, is 156 cm⁻¹. That leaves out those under 69 cm⁻¹, which together add only 0.04.", "Optical vibrations at Γ, without the longitudinal shift, run from 38 to 466 cm⁻¹, and number 69. The lowest one's kinetic energy is 70% Cd and 30% P, and the highest one's 100% P. With the field that a long polar wave brings, the highest frequency in any direction is 467 cm⁻¹."]}, "run_times": {"this_calculation": ["Our DFT code, PBE+D3 DFPT Γ-point phonons, permittivity and Born charges with their ground state (24 atoms, 32 k-points, 576-point k-mesh for the field's response in a reduced basis): 8.7 min on 16 vCPUs (Intel Xeon)."]}}